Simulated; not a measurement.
{"formula": "La2ZrS5", "space_group": "Pnma", "property": "a U for most anions' p and metals' d shells, and the gap", "method": {"name": "ACBN0, starting from the crystal as relaxed in r²SCAN", "program": "Octopus 16.4; Quantum ESPRESSO 7.5", "run_in": "PBEsol+U by ACBN0", "as_run": ["Octopus calculated a U, less its J, for each shell below, from its own orbitals and occupations by ACBN0, self-consistently in PBEsol, without spin or spin–orbit coupling and with no atom moved."], "by_quantity": ["band gap: PBEsol with ACBN0's U's"], "in_general": "ACBN0 gives most anions' p shells and most metals' filled or filling d shells a U, from their Hartree–Fock energy, self-consistently in PBEsol without spin–orbit coupling. Its orbitals aren't orthogonalised, which can change gaps by 1 eV. A magnet starts from its ground state's order, and its orbitals' states aren't searched. On 67 crystals, four magnetic, our tests missed measured gaps by 0.5 eV on average, and by up to 2.4. Octopus calculates the U's and the bands, and Quantum ESPRESSO checks the gap with the same U's. Our own scripts read the gaps from them."}, "notes": ["Octopus calculated a U, less its J, for each shell below, from its own orbitals and occupations by ACBN0, self-consistently in PBEsol, without spin or spin–orbit coupling and with no atom moved.", "The band edges were sought on the k-mesh, and at the ground state's own edges and nearest valleys."], "values": {"band_gap_by_ACBN0_in_eV": 1.83, "mean_U_of_the_most_electronegative_anion's_p_shell_by_ACBN0_in_eV": 4.5}, "structure": {"cell": {"a": 11.599, "b": 8.224, "c": 7.445}, "sites": [["La", "8d", 0.1724, 0.0013, 0.0529], ["Zr", "4c", 0.0093, 0.25, 0.5729], ["S", "4c", 0.0046, 0.25, 0.9417], ["S", "4c", 0.19, 0.25, 0.3576], ["S", "4c", 0.2932, 0.25, 0.8368], ["S", "8d", 0.0762, 0.5339, 0.6739]], "relaxed_in": "r²SCAN", "starting_structure": "a measured one from the Crystallography Open Database"}, "notes_on_the_results": {"notes": ["Hubbard U: Zr 4d 0.17, S1 3p 4.30, S2 3p 4.51, S3 3p 4.75 and S4 3p 4.55 eV. No other shell gets one. A state counts towards a U by its share on that shell, so the U is smaller, often by half, where the shell's band mixes with another.", "Band gap: those U's give 1.83 eV (Quantum ESPRESSO, which checks it, gives 1.86 eV). It is direct. In plain PBEsol, on the same structure, the gap is 1.00 eV."]}, "run_times": {"this_calculation": ["Octopus, PBEsol ACBN0 self-consistent DFT+U ground state with a second run without U (32 atoms, 2×2×2 k-mesh, 44×48×68 real-space grid): 95 min on 32 vCPUs (AMD EPYC)."]}}